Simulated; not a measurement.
{"material": "amorphous Si₀.₇Al₀.₃O₁.₈₅ on 4H-SiC", "family": "amorphous insulators on GaN and silicon carbide", "design": {"channel": "4H-SiC", "host": "Si", "guest": "Al", "share": 0.3, "nitrogen": 0}, "what": "one periodic stack of amorphous Si₀.₇Al₀.₃O₁.₈₅ and 4H-SiC(0001), with two interfaces", "formula": "Al12C120H24O86Si148", "method": "Quenched from the melt with the learned potential PET-MAD, and partly relaxed in r²SCAN with the channel's inner planes held. The barriers use this stack's line-up, HSE06 edges for the channel, and dielectric-dependent PBE0 edges for the vibrating glass. The channel is two mirrored halves, whose backs are capped with hydrogen and face each other across a gap.", "check_against_measurements": {"summary": "Barriers for holes were compared with 18 photoemission values from three groups, mostly of simple oxides on GaN. A change of insulator within one group's values was 0.63 eV off, against 1.03 eV for predicting no change, but among the metal oxides alone it was hardly better than predicting no change. Barriers for electrons failed the same check (1.6 eV off, no better than no change), and oxynitrides, the interface's own dipole and the other properties are unchecked.", "properties": {"barrier for holes": {"bar": "missed, with an error in a change of 0.63 eV, where 0.5 was allowed and predicting no change gives 1.03", "least_change_taken_as_resolved": "0.65 eV"}}, "failed": {"barrier for electrons": "an error in a change of 1.63 eV, against a bar of 0.50 and 1.60 for predicting no change"}}, "known_limit": "Against 12 measured cases on GaN and SiC, ten of this method's conduction edges were within about 0.8 eV, as often high as low. MgO's was about 3 eV too low, and that of an oxide of Al and Ti 1.5 eV too high. So a change in the barrier for electrons between insulators was no better than predicting none.", "caveats": ["By our own rule, a cell is partly crystallised if its cations' strongest Bragg peak is over half a perfect crystal's. Glassy ones have 0.15 to 0.4 of it, and some lie between.", "The hybrid's gaps of these glasses can miss those of real films by about 2 eV either way. Silica's is 9.9 eV against a measured 8.9 (Afanas'ev and Stesmans, 2000), and MgO's barriers on GaN are 2.3 eV for holes and 0.1 for electrons, against a measured 1.2 and 2.8 (Supardan and colleagues, 2019)."], "against_photoemission": "This very pair wasn't compared. In the check's SiO₂ on 4H-SiC, the insulator's conduction edge over the channel's valence edge is 0.13 eV above one group's measured value, and the barrier for holes is 0.88 eV above one group's measured value. This design may miss by another amount.", "quench_ps": 13.8, "partly_crystallised": false, "strongest_bragg_peak_of_the_cations": 0.199, "barriers_ev": {"electrons": 3.158, "holes": 2.642}, "r2scan_gap_at_one_k_point_ev": 1.21, "largest_force_left_ev_angstrom": 0.05, "structure_from_learned_potential": {"lattice_angstrom": [[9.228, 5.328, 0.0], [-9.228, 5.328, 0.0], [0.0, 0.0, 47.005]], "sites_fractional": [["Si", 0.9972, 0.5001, 0.5811], ["Si", 0.1535, 0.8237, 0.5846], ["Si", 0.008, 0.0081, 0.5822], ["Si", 0.1646, 0.3324, 0.5825], ["Si", 0.3297, 0.6669, 0.5831], ["Si", 0.3374, 0.1689, 0.5823], ["Si", 0.495, 0.5027, 0.5829], ["Si", 0.6726, 0.8381, 0.5846], ["Si", 0.4962, 0.9997, 0.584], ["Si", 0.6663, 0.3405, 0.5829], ["Si", 0.8265, 0.6726, 0.5819], ["Si", 0.8305, 0.1729, 0.5854], ["C", 0.1644, 0.667, 0.5691], ["C", 0.3267, 0.9938, 0.5711], ["C", 0.1717, 0.1713, 0.5684], ["C", 0.3283, 0.5007, 0.5695], ["C", 0.5019, 0.8353, 0.5714], ["C", 0.5008, 0.3377, 0.5692], ["C", 0.6615, 0.6699, 0.5689], ["C", 0.8362, 0.0076, 0.5712], ["C", 0.6636, 0.1693, 0.5711], ["C", 0.8318, 0.5055, 0.5693], ["C", 0.9973, 0.8361, 0.5695], ["C", 0.9965, 0.3325, 0.5699], ["Si", 0.1666, 0.6671, 0.5293], ["Si", 0.3316, 0.998, 0.5301], ["Si", 0.1678, 0.1676, 0.529], ["Si", 0.3322, 0.5, 0.5295], ["Si", 0.5007, 0.8336, 0.5302], ["Si", 0.5003, 0.3343, 0.5294], ["Si", 0.6656, 0.6674, 0.5293], ["Si", 0.8337, 0.0017, 0.5301], ["Si", 0.6662, 0.1669, 0.53], ["Si", 0.8327, 0.501, 0.5292], ["Si", 0.9999, 0.8339, 0.5294], ["Si", 0.9991, 0.3324, 0.5295], ["C", 0.1667, 0.5, 0.5162], ["C", 0.3333, 0.8333, 0.5162], ["C", 0.1667, 1.0, 0.5162], ["C", 0.3333, 0.3333, 0.5162], ["C", 0.5, 0.6667, 0.5162], ["C", 0.5, 0.1667, 0.5162], ["C", 0.6667, 0.5, 0.5162], ["C", 0.8333, 0.8333, 0.5162], ["C", 0.6667, 1.0, 0.5162], ["C", 0.8333, 0.3333, 0.5162], ["C", 0.0, 0.6667, 0.5162], ["C", 0.0, 0.1667, 0.5162], ["Si", 0.1667, 0.5, 0.4759], ["Si", 0.3333, 0.8333, 0.4759], ["Si", 0.1667, 1.0, 0.4759], ["Si", 0.3333, 0.3333, 0.4759], ["Si", 0.5, 0.6667, 0.4759], ["Si", 0.5, 0.1667, 0.4759], ["Si", 0.6667, 0.5, 0.4759], ["Si", 0.8333, 0.8333, 0.4759], ["Si", 0.6667, 1.0, 0.4759], ["Si", 0.8333, 0.3333, 0.4759], ["Si", 0.0, 0.6667, 0.4759], ["Si", 0.0, 0.1667, 0.4759], ["C", 0.1667, 0.6667, 0.4625], ["C", 0.3333, 0.0, 0.4625], ["C", 0.1667, 0.1667, 0.4625], ["C", 0.3333, 0.5, 0.4625], ["C", 0.5, 0.8333, 0.4625], ["C", 0.5, 0.3333, 0.4625], ["C", 0.6667, 0.6667, 0.4625], ["C", 0.8333, 0.0, 0.4625], ["C", 0.6667, 0.1667, 0.4625], ["C", 0.8333, 0.5, 0.4625], ["C", 0.0, 0.8333, 0.4625], ["C", 0.0, 0.3333, 0.4625], ["Si", 0.1667, 0.6667, 0.4223], ["Si", 0.3333, 0.0, 0.4223], ["Si", 0.1667, 0.1667, 0.4223], ["Si", 0.3333, 0.5, 0.4223], ["Si", 0.5, 0.8333, 0.4223], ["Si", 0.5, 0.3333, 0.4223], ["Si", 0.6667, 0.6667, 0.4223], ["Si", 0.8333, 0.0, 0.4223], ["Si", 0.6667, 0.1667, 0.4223], ["Si", 0.8333, 0.5, 0.4223], ["Si", 0.0, 0.8333, 0.4223], ["Si", 0.0, 0.3333, 0.4223], ["C", 1.0, 0.5, 0.409], ["C", 0.1667, 0.8333, 0.409], ["C", 0.0, 0.0, 0.409], ["C", 0.1667, 0.3333, 0.409], ["C", 0.3333, 0.6667, 0.409], ["C", 0.3333, 0.1667, 0.409], ["C", 0.5, 0.5, 0.409], ["C", 0.6667, 0.8333, 0.409], ["C", 0.5, 1.0, 0.409], ["C", 0.6667, 0.3333, 0.409], ["C", 0.8333, 0.6667, 0.409], ["C", 0.8333, 0.1667, 0.409], ["Si", 1.0, 0.5, 0.3687], ["Si", 0.1667, 0.8333, 0.3687], ["Si", 0.0, 0.0, 0.3687], ["Si", 0.1667, 0.3333, 0.3687], ["Si", 0.3333, 0.6667, 0.3687], ["Si", 0.3333, 0.1667, 0.3687], ["Si", 0.5, 0.5, 0.3687], ["Si", 0.6667, 0.8333, 0.3687], ["Si", 0.5, 1.0, 0.3687], ["Si", 0.6667, 0.3333, 0.3687], ["Si", 0.8333, 0.6667, 0.3687], ["Si", 0.8333, 0.1667, 0.3687], ["C", 0.1667, 0.6667, 0.3553], ["C", 0.3333, 0.0, 0.3553], ["C", 0.1667, 0.1667, 0.3553], ["C", 0.3333, 0.5, 0.3553], ["C", 0.5, 0.8333, 0.3553], ["C", 0.5, 0.3333, 0.3553], ["C", 0.6667, 0.6667, 0.3553], ["C", 0.8333, 0.0, 0.3553], ["C", 0.6667, 0.1667, 0.3553], ["C", 0.8333, 0.5, 0.3553], ["C", 0.0, 0.8333, 0.3553], ["C", 0.0, 0.3333, 0.3553], ["H", 0.1667, 0.6667, 0.3326], ["H", 0.3333, 0.0, 0.3326], ["H", 0.1667, 0.1667, 0.3326], ["H", 0.3333, 0.5, 0.3326], ["H", 0.5, 0.8333, 0.3326], ["H", 0.5, 0.3333, 0.3326], ["H", 0.6667, 0.6667, 0.3326], ["H", 0.8333, 0.0, 0.3326], ["H", 0.6667, 0.1667, 0.3326], ["H", 0.8333, 0.5, 0.3326], ["H", 0.0, 0.8333, 0.3326], ["H", 0.0, 0.3333, 0.3326], ["Si", 0.0023, 0.4979, 0.999], ["Si", 0.1675, 0.8333, 0.0071], ["Si", 0.0037, 0.0064, 0.0007], ["Si", 0.169, 0.3403, 0.9991], ["Si", 0.3478, 0.6738, 0.9972], ["Si", 0.3349, 0.1701, 0.0015], ["Si", 0.5022, 0.5009, 0.0002], ["Si", 0.6808, 0.8347, 0.9986], ["Si", 0.504, 0.003, 0.0008], ["Si", 0.6627, 0.3311, 0.9999], ["Si", 0.8286, 0.6579, 0.9994], ["Si", 0.8318, 0.1678, 0.9992], ["C", 0.1725, 0.6674, 0.0116], ["C", 0.3342, 0.0003, 0.0143], ["C", 0.1698, 0.1721, 0.013], ["C", 0.3362, 0.5044, 0.0127], ["C", 0.51, 0.8379, 0.0118], ["C", 0.5012, 0.334, 0.0145], ["C", 0.6694, 0.667, 0.014], ["C", 0.8368, 0.004, 0.0136], ["C", 0.6674, 0.1689, 0.0137], ["C", 0.8345, 0.4956, 0.0126], ["C", 0.9986, 0.8319, 0.0122], ["C", 0.0002, 0.333, 0.0131], ["Si", 0.168, 0.6659, 0.0536], ["Si", 0.3339, 0.0004, 0.0547], ["Si", 0.1672, 0.1687, 0.0535], ["Si", 0.334, 0.5011, 0.0531], ["Si", 0.5024, 0.8337, 0.0529], ["Si", 0.5006, 0.3339, 0.054], ["Si", 0.6668, 0.6667, 0.0536], ["Si", 0.8334, 0.0009, 0.0535], ["Si", 0.6673, 0.1675, 0.0538], ["Si", 0.8327, 0.4982, 0.0533], ["Si", 0.9987, 0.8329, 0.0539], ["Si", 0.9995, 0.3328, 0.0533], ["C", 0.1667, 0.5, 0.0668], ["C", 0.3333, 0.8333, 0.0668], ["C", 0.1667, 1.0, 0.0668], ["C", 0.3333, 0.3333, 0.0668], ["C", 0.5, 0.6667, 0.0668], ["C", 0.5, 0.1667, 0.0668], ["C", 0.6667, 0.5, 0.0668], ["C", 0.8333, 0.8333, 0.0668], ["C", 0.6667, 1.0, 0.0668], ["C", 0.8333, 0.3333, 0.0668], ["C", 0.0, 0.6667, 0.0668], ["C", 0.0, 0.1667, 0.0668], ["Si", 0.1667, 0.5, 0.1071], ["Si", 0.3333, 0.8333, 0.1071], ["Si", 0.1667, 1.0, 0.1071], ["Si", 0.3333, 0.3333, 0.1071], ["Si", 0.5, 0.6667, 0.1071], ["Si", 0.5, 0.1667, 0.1071], ["Si", 0.6667, 0.5, 0.1071], ["Si", 0.8333, 0.8333, 0.1071], ["Si", 0.6667, 1.0, 0.1071], ["Si", 0.8333, 0.3333, 0.1071], ["Si", 0.0, 0.6667, 0.1071], ["Si", 0.0, 0.1667, 0.1071], ["C", 0.1667, 0.6667, 0.1205], ["C", 0.3333, 0.0, 0.1205], ["C", 0.1667, 0.1667, 0.1205], ["C", 0.3333, 0.5, 0.1205], ["C", 0.5, 0.8333, 0.1205], ["C", 0.5, 0.3333, 0.1205], ["C", 0.6667, 0.6667, 0.1205], ["C", 0.8333, 0.0, 0.1205], ["C", 0.6667, 0.1667, 0.1205], ["C", 0.8333, 0.5, 0.1205], ["C", 0.0, 0.8333, 0.1205], ["C", 0.0, 0.3333, 0.1205], ["Si", 0.1667, 0.6667, 0.1607], ["Si", 0.3333, 0.0, 0.1607], ["Si", 0.1667, 0.1667, 0.1607], ["Si", 0.3333, 0.5, 0.1607], ["Si", 0.5, 0.8333, 0.1607], ["Si", 0.5, 0.3333, 0.1607], ["Si", 0.6667, 0.6667, 0.1607], ["Si", 0.8333, 0.0, 0.1607], ["Si", 0.6667, 0.1667, 0.1607], ["Si", 0.8333, 0.5, 0.1607], ["Si", 0.0, 0.8333, 0.1607], ["Si", 0.0, 0.3333, 0.1607], ["C", 1.0, 0.5, 0.174], ["C", 0.1667, 0.8333, 0.174], ["C", 0.0, 0.0, 0.174], ["C", 0.1667, 0.3333, 0.174], ["C", 0.3333, 0.6667, 0.174], ["C", 0.3333, 0.1667, 0.174], ["C", 0.5, 0.5, 0.174], ["C", 0.6667, 0.8333, 0.174], ["C", 0.5, 1.0, 0.174], ["C", 0.6667, 0.3333, 0.174], ["C", 0.8333, 0.6667, 0.174], ["C", 0.8333, 0.1667, 0.174], ["Si", 1.0, 0.5, 0.2143], ["Si", 0.1667, 0.8333, 0.2143], ["Si", 0.0, 0.0, 0.2143], ["Si", 0.1667, 0.3333, 0.2143], ["Si", 0.3333, 0.6667, 0.2143], ["Si", 0.3333, 0.1667, 0.2143], ["Si", 0.5, 0.5, 0.2143], ["Si", 0.6667, 0.8333, 0.2143], ["Si", 0.5, 1.0, 0.2143], ["Si", 0.6667, 0.3333, 0.2143], ["Si", 0.8333, 0.6667, 0.2143], ["Si", 0.8333, 0.1667, 0.2143], ["C", 0.1667, 0.6667, 0.2277], ["C", 0.3333, 0.0, 0.2277], ["C", 0.1667, 0.1667, 0.2277], ["C", 0.3333, 0.5, 0.2277], ["C", 0.5, 0.8333, 0.2277], ["C", 0.5, 0.3333, 0.2277], ["C", 0.6667, 0.6667, 0.2277], ["C", 0.8333, 0.0, 0.2277], ["C", 0.6667, 0.1667, 0.2277], ["C", 0.8333, 0.5, 0.2277], ["C", 0.0, 0.8333, 0.2277], ["C", 0.0, 0.3333, 0.2277], ["H", 0.1667, 0.6667, 0.2504], ["H", 0.3333, 0.0, 0.2504], ["H", 0.1667, 0.1667, 0.2504], ["H", 0.3333, 0.5, 0.2504], ["H", 0.5, 0.8333, 0.2504], ["H", 0.5, 0.3333, 0.2504], ["H", 0.6667, 0.6667, 0.2504], ["H", 0.8333, 0.0, 0.2504], ["H", 0.6667, 0.1667, 0.2504], ["H", 0.8333, 0.5, 0.2504], ["H", 0.0, 0.8333, 0.2504], ["H", 0.0, 0.3333, 0.2504], ["Si", 0.7713, 0.7716, 0.6406], ["O", 0.3984, 0.9627, 0.7188], ["O", 0.3625, 0.0945, 0.7769], ["O", 0.4557, 0.7437, 0.7251], ["Si", 0.9551, 0.1719, 0.7156], ["O", 0.8718, 0.1856, 0.7433], ["O", 0.4335, 0.4764, 0.7117], ["O", 0.8126, 0.1674, 0.965], ["O", 0.9868, 0.9753, 0.8697], ["O", 0.8439, 0.8869, 0.8225], ["O", 0.6419, 0.5128, 0.911], ["Al", 0.2912, 0.2998, 0.7175], ["O", 0.3903, 0.2161, 0.8431], ["O", 0.2008, 0.9116, 0.895], ["Si", 0.4815, 0.1571, 0.9519], ["O", 0.7296, 0.7485, 0.8721], ["Al", 0.39, 0.2098, 0.6511], ["O", 0.1521, 0.312, 0.6173], ["Si", 0.0217, 0.6266, 0.6374], ["O", 0.3844, 0.8424, 0.9177], ["O", 0.4959, 0.9991, 0.619], ["O", 0.8738, 0.2338, 0.6901], ["O", 0.9793, 0.312, 0.923], ["Al", 0.9718, 0.8925, 0.6951], ["O", 0.1892, 0.6973, 0.7194], ["Al", 0.5828, 0.6007, 0.8878], ["O", 0.6451, 0.6729, 0.6623], ["O", 0.2279, 0.2007, 0.6601], ["O", 0.7773, 0.3045, 0.7835], ["O", 0.9279, 0.8326, 0.925], ["Si", 0.8125, 0.7737, 0.7518], ["O", 0.5399, 0.3889, 0.6593], ["Al", 0.4816, 0.1212, 0.8405], ["O", 0.2623, 0.2451, 0.7575], ["Si", 0.8311, 0.164, 0.9296], ["Si", 0.3181, 0.0258, 0.6991], ["O", 0.3558, 0.1854, 0.7076], ["O", 0.8222, 0.1887, 0.6209], ["O", 0.9219, 0.0108, 0.7101], ["Si", 0.9069, 0.0064, 0.7975], ["O", 0.8127, 0.6853, 0.6161], ["O", 0.485, 0.5067, 0.6166], ["O", 0.3405, 0.8261, 0.7682], ["Si", 0.8693, 0.9151, 0.9441], ["O", 0.1496, 0.9226, 0.6943], ["O", 0.3183, 0.6688, 0.6174], ["Si", 0.7372, 0.2014, 0.7565], ["O", 0.0511, 0.6457, 0.766], ["O", 0.2188, 0.3549, 0.8432], ["O", 0.3564, 0.1708, 0.616], ["Si", 0.103, 0.1693, 0.6373], ["O", 0.9812, 0.3782, 0.8321], ["Al", 0.6552, 0.5159, 0.9459], ["O", 0.3743, 0.6926, 0.9633], ["O", 0.1095, 0.9174, 0.7609], ["Si", 0.2045, 0.0812, 0.7742], ["O", 0.8113, 0.6287, 0.966], ["Si", 0.2992, 0.3885, 0.7796], ["Si", 0.8241, 0.1515, 0.6547], ["Al", 0.0134, 0.6482, 0.7281], ["O", 0.8489, 0.0251, 0.9242], ["O", 0.6763, 0.3545, 0.6178], ["O", 0.6605, 0.0351, 0.6637], ["O", 0.0897, 0.0786, 0.7971], ["Si", 0.3762, 0.6914, 0.9271], ["O", 0.1233, 0.2854, 0.7143], ["Si", 0.1416, 0.4213, 0.8229], ["O", 0.436, 0.1169, 0.9199], ["O", 0.1453, 0.3608, 0.7904], ["O", 0.8507, 0.9281, 0.7658], ["O", 0.7028, 0.8499, 0.6194], ["Si", 0.3772, 0.3618, 0.8395], ["O", 0.5095, 0.4964, 0.9665], ["Si", 0.7947, 0.3307, 0.7016], ["O", 0.3319, 0.5366, 0.6635], ["Si", 0.0976, 0.4339, 0.943], ["O", 0.9099, 0.7554, 0.7246], ["O", 0.5905, 0.0495, 0.7648], ["O", 0.1103, 0.7798, 0.6191], ["O", 0.0191, 0.4978, 0.9646], ["O", 0.6481, 0.681, 0.7421], ["O", 0.7528, 0.0035, 0.8626], ["Al", 0.034, 0.8955, 0.8948], ["O", 0.4719, 0.0198, 0.8729], ["Al", 0.6724, 0.0969, 0.8735], ["O", 0.3462, 0.1624, 0.9672], ["O", 0.484, 0.4857, 0.8602], ["Al", 0.2006, 0.6964, 0.7943], ["O", 0.0026, 0.01, 0.9666], ["O", 0.7215, 0.8358, 0.9648], ["O", 0.2369, 0.5961, 0.817], ["Si", 0.3452, 0.8015, 0.7313], ["O", 0.2109, 0.5576, 0.9226], ["O", 0.9091, 0.8575, 0.6607], ["Si", 0.2946, 0.6531, 0.6517], ["O", 0.4448, 0.9857, 0.8151], ["O", 0.9633, 0.1334, 0.6567], ["Al", 0.8204, 0.2513, 0.8162], ["Si", 0.0246, 0.77, 0.7819], ["O", 0.8536, 0.118, 0.8029], ["O", 0.4048, 0.3938, 0.8044], ["Si", 0.442, 0.9987, 0.7817], ["Si", 0.4965, 0.9752, 0.6525], ["O", 0.4152, 0.0648, 0.667], ["O", 0.629, 0.3154, 0.9634], ["O", 0.7083, 0.1553, 0.9092], ["O", 0.119, 0.7909, 0.8096], ["O", 0.6785, 0.2035, 0.8429], ["Si", 0.8223, 0.9018, 0.857], ["O", 0.7151, 0.3081, 0.671], ["O", 0.4909, 0.6652, 0.9113], ["O", 0.0399, 0.028, 0.6164], ["O", 0.3758, 0.5338, 0.7609], ["O", 0.1339, 0.6245, 0.6601], ["Si", 0.4802, 0.6089, 0.7334], ["Si", 0.3669, 0.9654, 0.9011], ["O", 0.8523, 0.7008, 0.7785], ["O", 0.9887, 0.4957, 0.6156], ["O", 0.1645, 0.3593, 0.9647], ["O", 0.6853, 0.251, 0.7274], ["O", 0.4994, 0.0281, 0.9668], ["Si", 0.7061, 0.4219, 0.6492], ["Al", 0.4827, 0.5265, 0.6533], ["O", 0.4038, 0.8148, 0.6644], ["O", 0.9055, 0.49, 0.7106], ["O", 0.8651, 0.566, 0.6543]]}, "structure_after_r2scan": {"lattice_angstrom": [[9.228, 5.328, 0.0], [-9.228, 5.328, 0.0], [0.0, 0.0, 47.005]], "sites_fractional": [["Si", 0.9969, 0.4977, 0.581], ["Si", 0.1528, 0.821, 0.5844], ["Si", 0.007, 0.005, 0.5821], ["Si", 0.1637, 0.3293, 0.5825], ["Si", 0.3291, 0.664, 0.5831], ["Si", 0.3368, 0.1662, 0.5823], ["Si", 0.4947, 0.4995, 0.5827], ["Si", 0.6723, 0.8349, 0.5844], ["Si", 0.4952, 0.9969, 0.5841], ["Si", 0.6659, 0.3377, 0.5829], ["Si", 0.8264, 0.6694, 0.5816], ["Si", 0.8298, 0.1697, 0.5852], ["C", 0.1643, 0.6648, 0.5691], ["C", 0.3263, 0.9917, 0.571], ["C", 0.171, 0.1686, 0.5684], ["C", 0.3279, 0.4982, 0.5696], ["C", 0.5013, 0.8328, 0.5715], ["C", 0.5005, 0.3351, 0.5692], ["C", 0.6613, 0.6669, 0.5688], ["C", 0.8355, 0.0048, 0.5711], ["C", 0.6628, 0.1665, 0.5711], ["C", 0.8315, 0.5027, 0.5693], ["C", 0.9968, 0.8336, 0.5694], ["C", 0.9961, 0.3302, 0.5699], ["Si", 0.1666, 0.6668, 0.5293], ["Si", 0.3313, 0.9974, 0.5301], ["Si", 0.1679, 0.1673, 0.5291], ["Si", 0.332, 0.4994, 0.5296], ["Si", 0.5006, 0.833, 0.5303], ["Si", 0.5003, 0.3339, 0.5294], ["Si", 0.6654, 0.6668, 0.5293], ["Si", 0.8336, 0.0013, 0.5302], ["Si", 0.6659, 0.1664, 0.5301], ["Si", 0.8325, 0.5006, 0.5293], ["Si", 0.9999, 0.8336, 0.5294], ["Si", 0.999, 0.332, 0.5296], ["C", 0.1667, 0.5, 0.5162], ["C", 0.3333, 0.8333, 0.5162], ["C", 0.1667, 1.0, 0.5162], ["C", 0.3333, 0.3333, 0.5162], ["C", 0.5, 0.6667, 0.5162], ["C", 0.5, 0.1667, 0.5162], ["C", 0.6667, 0.5, 0.5162], ["C", 0.8333, 0.8333, 0.5162], ["C", 0.6667, 1.0, 0.5162], ["C", 0.8333, 0.3333, 0.5162], ["C", 0.0, 0.6667, 0.5162], ["C", 0.0, 0.1667, 0.5162], ["Si", 0.1667, 0.5, 0.4759], ["Si", 0.3333, 0.8333, 0.4759], ["Si", 0.1667, 1.0, 0.4759], ["Si", 0.3333, 0.3333, 0.4759], ["Si", 0.5, 0.6667, 0.4759], ["Si", 0.5, 0.1667, 0.4759], ["Si", 0.6667, 0.5, 0.4759], ["Si", 0.8333, 0.8333, 0.4759], ["Si", 0.6667, 1.0, 0.4759], ["Si", 0.8333, 0.3333, 0.4759], ["Si", 0.0, 0.6667, 0.4759], ["Si", 0.0, 0.1667, 0.4759], ["C", 0.1667, 0.6667, 0.4625], ["C", 0.3333, 0.0, 0.4625], ["C", 0.1667, 0.1667, 0.4625], ["C", 0.3333, 0.5, 0.4625], ["C", 0.5, 0.8333, 0.4625], ["C", 0.5, 0.3333, 0.4625], ["C", 0.6667, 0.6667, 0.4625], ["C", 0.8333, 0.0, 0.4625], ["C", 0.6667, 0.1667, 0.4625], ["C", 0.8333, 0.5, 0.4625], ["C", 0.0, 0.8333, 0.4625], ["C", 0.0, 0.3333, 0.4625], ["Si", 0.1667, 0.6667, 0.4223], ["Si", 0.3333, 0.0, 0.4223], ["Si", 0.1667, 0.1667, 0.4223], ["Si", 0.3333, 0.5, 0.4223], ["Si", 0.5, 0.8333, 0.4223], ["Si", 0.5, 0.3333, 0.4223], ["Si", 0.6667, 0.6667, 0.4223], ["Si", 0.8333, 0.0, 0.4223], ["Si", 0.6667, 0.1667, 0.4223], ["Si", 0.8333, 0.5, 0.4223], ["Si", 0.0, 0.8333, 0.4223], ["Si", 0.0, 0.3333, 0.4223], ["C", 1.0, 0.5, 0.409], ["C", 0.1667, 0.8333, 0.409], ["C", 0.0, 0.0, 0.409], ["C", 0.1667, 0.3333, 0.409], ["C", 0.3333, 0.6667, 0.409], ["C", 0.3333, 0.1667, 0.409], ["C", 0.5, 0.5, 0.409], ["C", 0.6667, 0.8333, 0.409], ["C", 0.5, 1.0, 0.409], ["C", 0.6667, 0.3333, 0.409], ["C", 0.8333, 0.6667, 0.409], ["C", 0.8333, 0.1667, 0.409], ["Si", 1.0, 0.5, 0.3687], ["Si", 0.1667, 0.8333, 0.3687], ["Si", 0.0, 0.0, 0.3687], ["Si", 0.1667, 0.3333, 0.3687], ["Si", 0.3333, 0.6667, 0.3687], ["Si", 0.3333, 0.1667, 0.3687], ["Si", 0.5, 0.5, 0.3687], ["Si", 0.6667, 0.8333, 0.3687], ["Si", 0.5, 1.0, 0.3687], ["Si", 0.6667, 0.3333, 0.3687], ["Si", 0.8333, 0.6667, 0.3687], ["Si", 0.8333, 0.1667, 0.3687], ["C", 0.1667, 0.6667, 0.3553], ["C", 0.3333, 0.0, 0.3553], ["C", 0.1667, 0.1667, 0.3553], ["C", 0.3333, 0.5, 0.3553], ["C", 0.5, 0.8333, 0.3553], ["C", 0.5, 0.3333, 0.3553], ["C", 0.6667, 0.6667, 0.3553], ["C", 0.8333, 0.0, 0.3553], ["C", 0.6667, 0.1667, 0.3553], ["C", 0.8333, 0.5, 0.3553], ["C", 0.0, 0.8333, 0.3553], ["C", 0.0, 0.3333, 0.3553], ["H", 0.1667, 0.6667, 0.3326], ["H", 0.3333, 0.0, 0.3326], ["H", 0.1667, 0.1667, 0.3326], ["H", 0.3333, 0.5, 0.3326], ["H", 0.5, 0.8333, 0.3326], ["H", 0.5, 0.3333, 0.3326], ["H", 0.6667, 0.6667, 0.3326], ["H", 0.8333, 0.0, 0.3326], ["H", 0.6667, 0.1667, 0.3326], ["H", 0.8333, 0.5, 0.3326], ["H", 0.0, 0.8333, 0.3326], ["H", 0.0, 0.3333, 0.3326], ["Si", 0.0018, 0.4965, 0.9989], ["Si", 0.1672, 0.8325, 0.0068], ["Si", 0.0028, 0.0041, 0.0005], ["Si", 0.1679, 0.3382, 0.999], ["Si", 0.3466, 0.6715, 0.9974], ["Si", 0.3341, 0.1687, 0.0013], ["Si", 0.5013, 0.4993, 1.0], ["Si", 0.6796, 0.8332, 0.9984], ["Si", 0.5033, 0.0012, 0.0007], ["Si", 0.6622, 0.3294, 0.9998], ["Si", 0.8278, 0.6564, 0.9993], ["Si", 0.8315, 0.166, 0.9991], ["C", 0.1718, 0.6664, 0.0116], ["C", 0.3338, 0.9993, 0.0143], ["C", 0.1689, 0.1704, 0.0128], ["C", 0.3353, 0.5023, 0.0127], ["C", 0.509, 0.8364, 0.0117], ["C", 0.5006, 0.3327, 0.0144], ["C", 0.6683, 0.6657, 0.0139], ["C", 0.8363, 0.0025, 0.0135], ["C", 0.6672, 0.1673, 0.0136], ["C", 0.8343, 0.4945, 0.0126], ["C", 0.998, 0.8305, 0.0124], ["C", 0.9995, 0.3316, 0.0131], ["Si", 0.1678, 0.6659, 0.0536], ["Si", 0.3338, 0.0002, 0.0546], ["Si", 0.167, 0.1684, 0.0533], ["Si", 0.334, 0.5007, 0.0529], ["Si", 0.5026, 0.8336, 0.0528], ["Si", 0.5003, 0.3337, 0.0538], ["Si", 0.6665, 0.6664, 0.0534], ["Si", 0.8334, 0.0008, 0.0533], ["Si", 0.6674, 0.1672, 0.0536], ["Si", 0.8325, 0.4977, 0.0531], ["Si", 0.9985, 0.8324, 0.0539], ["Si", 0.9992, 0.3324, 0.0531], ["C", 0.1667, 0.5, 0.0668], ["C", 0.3333, 0.8333, 0.0668], ["C", 0.1667, 1.0, 0.0668], ["C", 0.3333, 0.3333, 0.0668], ["C", 0.5, 0.6667, 0.0668], ["C", 0.5, 0.1667, 0.0668], ["C", 0.6667, 0.5, 0.0668], ["C", 0.8333, 0.8333, 0.0668], ["C", 0.6667, 1.0, 0.0668], ["C", 0.8333, 0.3333, 0.0668], ["C", 0.0, 0.6667, 0.0668], ["C", 0.0, 0.1667, 0.0668], ["Si", 0.1667, 0.5, 0.1071], ["Si", 0.3333, 0.8333, 0.1071], ["Si", 0.1667, 1.0, 0.1071], ["Si", 0.3333, 0.3333, 0.1071], ["Si", 0.5, 0.6667, 0.1071], ["Si", 0.5, 0.1667, 0.1071], ["Si", 0.6667, 0.5, 0.1071], ["Si", 0.8333, 0.8333, 0.1071], ["Si", 0.6667, 1.0, 0.1071], ["Si", 0.8333, 0.3333, 0.1071], ["Si", 0.0, 0.6667, 0.1071], ["Si", 0.0, 0.1667, 0.1071], ["C", 0.1667, 0.6667, 0.1205], ["C", 0.3333, 0.0, 0.1205], ["C", 0.1667, 0.1667, 0.1205], ["C", 0.3333, 0.5, 0.1205], ["C", 0.5, 0.8333, 0.1205], ["C", 0.5, 0.3333, 0.1205], ["C", 0.6667, 0.6667, 0.1205], ["C", 0.8333, 0.0, 0.1205], ["C", 0.6667, 0.1667, 0.1205], ["C", 0.8333, 0.5, 0.1205], ["C", 0.0, 0.8333, 0.1205], ["C", 0.0, 0.3333, 0.1205], ["Si", 0.1667, 0.6667, 0.1607], ["Si", 0.3333, 0.0, 0.1607], ["Si", 0.1667, 0.1667, 0.1607], ["Si", 0.3333, 0.5, 0.1607], ["Si", 0.5, 0.8333, 0.1607], ["Si", 0.5, 0.3333, 0.1607], ["Si", 0.6667, 0.6667, 0.1607], ["Si", 0.8333, 0.0, 0.1607], ["Si", 0.6667, 0.1667, 0.1607], ["Si", 0.8333, 0.5, 0.1607], ["Si", 0.0, 0.8333, 0.1607], ["Si", 0.0, 0.3333, 0.1607], ["C", 1.0, 0.5, 0.174], ["C", 0.1667, 0.8333, 0.174], ["C", 0.0, 0.0, 0.174], ["C", 0.1667, 0.3333, 0.174], ["C", 0.3333, 0.6667, 0.174], ["C", 0.3333, 0.1667, 0.174], ["C", 0.5, 0.5, 0.174], ["C", 0.6667, 0.8333, 0.174], ["C", 0.5, 1.0, 0.174], ["C", 0.6667, 0.3333, 0.174], ["C", 0.8333, 0.6667, 0.174], ["C", 0.8333, 0.1667, 0.174], ["Si", 1.0, 0.5, 0.2143], ["Si", 0.1667, 0.8333, 0.2143], ["Si", 0.0, 0.0, 0.2143], ["Si", 0.1667, 0.3333, 0.2143], ["Si", 0.3333, 0.6667, 0.2143], ["Si", 0.3333, 0.1667, 0.2143], ["Si", 0.5, 0.5, 0.2143], ["Si", 0.6667, 0.8333, 0.2143], ["Si", 0.5, 1.0, 0.2143], ["Si", 0.6667, 0.3333, 0.2143], ["Si", 0.8333, 0.6667, 0.2143], ["Si", 0.8333, 0.1667, 0.2143], ["C", 0.1667, 0.6667, 0.2277], ["C", 0.3333, 0.0, 0.2277], ["C", 0.1667, 0.1667, 0.2277], ["C", 0.3333, 0.5, 0.2277], ["C", 0.5, 0.8333, 0.2277], ["C", 0.5, 0.3333, 0.2277], ["C", 0.6667, 0.6667, 0.2277], ["C", 0.8333, 0.0, 0.2277], ["C", 0.6667, 0.1667, 0.2277], ["C", 0.8333, 0.5, 0.2277], ["C", 0.0, 0.8333, 0.2277], ["C", 0.0, 0.3333, 0.2277], ["H", 0.1667, 0.6667, 0.2504], ["H", 0.3333, 0.0, 0.2504], ["H", 0.1667, 0.1667, 0.2504], ["H", 0.3333, 0.5, 0.2504], ["H", 0.5, 0.8333, 0.2504], ["H", 0.5, 0.3333, 0.2504], ["H", 0.6667, 0.6667, 0.2504], ["H", 0.8333, 0.0, 0.2504], ["H", 0.6667, 0.1667, 0.2504], ["H", 0.8333, 0.5, 0.2504], ["H", 0.0, 0.8333, 0.2504], ["H", 0.0, 0.3333, 0.2504], ["Si", 0.7713, 0.7655, 0.6403], ["O", 0.3929, 0.9489, 0.719], ["O", 0.3576, 0.083, 0.7776], ["O", 0.4488, 0.7304, 0.7269], ["Si", 0.9479, 0.1572, 0.716], ["O", 0.8635, 0.1707, 0.7435], ["O", 0.425, 0.464, 0.7135], ["O", 0.812, 0.1639, 0.9648], ["O", 0.9839, 0.9613, 0.8691], ["O", 0.8352, 0.873, 0.8229], ["O", 0.6398, 0.5002, 0.9114], ["Al", 0.2857, 0.2871, 0.719], ["O", 0.3824, 0.1995, 0.8448], ["O", 0.1989, 0.903, 0.8958], ["Si", 0.4799, 0.1539, 0.9517], ["O", 0.7244, 0.7354, 0.8723], ["Al", 0.3869, 0.2015, 0.6511], ["O", 0.1497, 0.3054, 0.6172], ["Si", 0.0211, 0.6219, 0.6374], ["O", 0.3853, 0.8362, 0.9183], ["O", 0.4915, 0.9931, 0.6191], ["O", 0.8689, 0.2217, 0.6906], ["O", 0.9778, 0.3093, 0.9227], ["Al", 0.9679, 0.8803, 0.6953], ["O", 0.1831, 0.6841, 0.7203], ["Al", 0.5799, 0.5889, 0.8888], ["O", 0.6448, 0.6641, 0.6618], ["O", 0.2255, 0.1926, 0.66], ["O", 0.7715, 0.2922, 0.7838], ["O", 0.9238, 0.8252, 0.9248], ["Si", 0.8091, 0.7627, 0.7524], ["O", 0.5379, 0.3804, 0.6594], ["Al", 0.4774, 0.1088, 0.8414], ["O", 0.2579, 0.234, 0.7589], ["Si", 0.8315, 0.1598, 0.9296], ["Si", 0.3138, 0.0145, 0.6996], ["O", 0.3485, 0.1721, 0.7088], ["O", 0.8206, 0.1828, 0.6208], ["O", 0.9138, 0.9962, 0.71], ["Si", 0.9011, 0.9942, 0.7982], ["O", 0.8135, 0.6804, 0.6159], ["O", 0.4854, 0.5008, 0.6163], ["O", 0.3335, 0.8145, 0.7692], ["Si", 0.8682, 0.9106, 0.944], ["O", 0.1458, 0.9107, 0.6941], ["O", 0.317, 0.6626, 0.6174], ["Si", 0.7303, 0.188, 0.7568], ["O", 0.0464, 0.6334, 0.7672], ["O", 0.2128, 0.3409, 0.8444], ["O", 0.3568, 0.167, 0.616], ["Si", 0.1008, 0.163, 0.6373], ["O", 0.9755, 0.3637, 0.8329], ["Al", 0.654, 0.5075, 0.9464], ["O", 0.3736, 0.6881, 0.9635], ["O", 0.105, 0.906, 0.7619], ["Si", 0.1993, 0.0695, 0.7754], ["O", 0.8098, 0.6262, 0.9658], ["Si", 0.297, 0.3764, 0.7814], ["Si", 0.8216, 0.1451, 0.6545], ["Al", 0.0079, 0.6341, 0.7293], ["O", 0.8537, 0.0236, 0.9239], ["O", 0.6758, 0.35, 0.6179], ["O", 0.6579, 0.0275, 0.6631], ["O", 0.0836, 0.0659, 0.7981], ["Si", 0.3761, 0.6845, 0.9277], ["O", 0.1167, 0.2687, 0.7151], ["Si", 0.1371, 0.4093, 0.8243], ["O", 0.4345, 0.1108, 0.9198], ["O", 0.1432, 0.3509, 0.7917], ["O", 0.8476, 0.917, 0.7664], ["O", 0.7038, 0.8445, 0.6193], ["Si", 0.3707, 0.3462, 0.8413], ["O", 0.5089, 0.4934, 0.9663], ["Si", 0.7902, 0.3186, 0.7021], ["O", 0.3322, 0.53, 0.6632], ["Si", 0.0959, 0.4299, 0.943], ["O", 0.9076, 0.7442, 0.7253], ["O", 0.5835, 0.0367, 0.7654], ["O", 0.1092, 0.7749, 0.6189], ["O", 0.0192, 0.4957, 0.9645], ["O", 0.6461, 0.6713, 0.7418], ["O", 0.7507, 0.9929, 0.8631], ["Al", 0.0321, 0.8872, 0.8951], ["O", 0.4698, 0.008, 0.8735], ["Al", 0.6705, 0.0869, 0.8738], ["O", 0.3455, 0.16, 0.9669], ["O", 0.4781, 0.4718, 0.8616], ["Al", 0.195, 0.6856, 0.7959], ["O", 0.0019, 0.0039, 0.9664], ["O", 0.7202, 0.835, 0.9645], ["O", 0.231, 0.5845, 0.8186], ["Si", 0.3387, 0.789, 0.7323], ["O", 0.2111, 0.552, 0.9225], ["O", 0.9084, 0.8505, 0.6607], ["Si", 0.2933, 0.646, 0.6517], ["O", 0.4386, 0.9732, 0.816], ["O", 0.9611, 0.128, 0.6565], ["Al", 0.8156, 0.2398, 0.8165], ["Si", 0.0192, 0.7584, 0.7828], ["O", 0.8478, 0.1062, 0.8029], ["O", 0.3994, 0.3764, 0.8062], ["Si", 0.4362, 0.9867, 0.7826], ["Si", 0.4934, 0.9683, 0.6525], ["O", 0.4119, 0.0567, 0.6675], ["O", 0.628, 0.3133, 0.963], ["O", 0.7065, 0.147, 0.9093], ["O", 0.1131, 0.7801, 0.8106], ["O", 0.6737, 0.1912, 0.8431], ["Si", 0.8175, 0.8888, 0.8574], ["O", 0.7154, 0.3003, 0.6709], ["O", 0.4916, 0.6577, 0.9122], ["O", 0.0387, 0.0226, 0.6163], ["O", 0.3792, 0.5243, 0.7635], ["O", 0.1329, 0.6177, 0.66], ["Si", 0.4757, 0.5972, 0.7351], ["Si", 0.3657, 0.9575, 0.9017], ["O", 0.8471, 0.6886, 0.7791], ["O", 0.9891, 0.4924, 0.6154], ["O", 0.1622, 0.3546, 0.9645], ["O", 0.6786, 0.2376, 0.7276], ["O", 0.4978, 0.0257, 0.9667], ["Si", 0.705, 0.4149, 0.6495], ["Al", 0.4821, 0.5191, 0.6528], ["O", 0.4021, 0.8078, 0.6642], ["O", 0.9006, 0.478, 0.7112], ["O", 0.8638, 0.5593, 0.6543]]}, "definitions": "The barrier for holes is the channel's valence edge less the insulator's, and that for electrons is the insulator's conduction edge less the channel's. By our own rule, the glass's valence edge passes over one filled level for every 20 anions, which in oxides usually puts it 0.2 to 0.7 eV under the highest, and with nitrogen can put it further. Its conduction edge passes over up to as many empty levels that are spread over fewer than ten atoms.", "run_times": ["r²SCAN and HSE06 on the channel's crystal (8 atoms): 8 s on 16 vCPUs (Intel Xeon).", "melt, quench and vibrations of the glass with PET-MAD, 6 runs (114 atoms): 998 to 3,211 s each on 4 vCPUs (AMD EPYC, Intel Xeon).", "r²SCAN relaxation of the glass in the DFT code, 6 runs (114 atoms): 89 to 119 s each on 16 vCPUs (AMD EPYC).", "levels of the glass in the DFT code, once with HSE06 and twice with dielectric-dependent PBE0, 6 runs (114 atoms): 182 to 553 s each on 16 vCPUs (AMD EPYC).", "melt and quench of the insulator on the channel with PET-MAD, 10 runs (294 atoms): 1,124 to 1,945 s each on 16 vCPUs (AMD EPYC).", "r²SCAN relaxation of the stack in the DFT code, 10 runs (390 atoms): 142 to 563 s each on 16 vCPUs (AMD EPYC, Intel Xeon)."]}